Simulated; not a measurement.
{"formula": "Li2PbGeS4", "space_group": "I-42m", "property": "refractive index and optical absorption", "method": {"name": "r²SCAN with spin–orbit coupling, by independent particles, with the shift that would give HSE06's gap without the coupling, and without excitons, local fields or phonons", "program": "dft", "known_error": "In our tests it missed 15 measured gaps of compounds of Tl, Pb or Bi by 0.4 eV on average, mostly too low, and eight refractive indices were 4% too high."}, "notes": ["Each transition is smeared by 0.1 eV, which limits how well an onset is placed.", "The remaining notes are on the crystal's structure and ground state.", "The gap in r²SCAN is typically 20 to 30% too narrow, by our tests.", "With spin–orbit coupling a gap in r²SCAN is usually too narrow, so it needn't be nearer the real one than the gap without."], "structure": {"cell": {"a": 6.523, "c": 7.872}, "sites": [["Li", "4d", 0, 0.5, 0.25], ["Pb", "2a", 0, 0, 0], ["Ge", "2b", 0, 0, 0.5], ["S", "8i", 0.197, 0.197, 0.3388]], "relaxed_in": "r²SCAN", "starting_structure": "a measured one from the Crystallography Open Database"}, "values": {"refractive_index_at_long_wavelengths": 2.64, "electronic_permittivity": 6.95, "refractive_index_at_589_nm": 3.02, "refractive_index_at_589_nm_by_polarisation": {"across c": 3.06, "along c": 2.95}, "birefringence_at_long_wavelengths": 0.015, "birefringence_at_589_nm": 0.107, "abbe_number": null, "onset_of_direct_absorption_at_1_per_μm_eV": 2.22, "onset_above_band_gap_eV": 0.06, "onset_of_direct_absorption_at_10_per_μm_eV": 2.73, "direct_absorption_at_589_nm_per_μm": 0, "efficiency_of_an_ideal_solar_cell_0.5_μm_thick_by_direct_absorption_percent": 17.3}, "measured": ["The measured optical gap is 2.41 eV, reported as an indirect gap, at an unstated temperature, taken here to be of the form with space group I-42m (Aitken et al., Chemistry of Materials, 2001).", "A measured optical gap includes the effect of vibrations, which usually narrow it, by as much as 1 eV in the widest gaps. The exciton's binding lowers it too, and only some calculations include that. It can lie above a calculated one where the gap is indirect or forbidden, or where it is read from a Tauc plot, which depends on the kind of transition that is assumed."], "ground_state": {"method": "r²SCAN", "program": "dft", "energy_above_hull_meV_per_atom": 0, "magnetic_order": "none"}, "notes_on_the_results": {"notes": ["Every transition is moved up by 0.40 eV, which without the coupling would make the least direct gap 3.09 eV, as in HSE06. The coupling narrows r²SCAN's least direct gap by 0.87 eV, to 1.82 eV, which the shift makes 2.22 eV. It narrows r²SCAN's band gap by 0.89 eV, and the same change turns the 3.05 eV in HSE06 into 2.15 eV.", "Some polarisation reaches 1 per μm at 2.22 eV, and at 2.36 eV all of them do, a spread of 0.14 eV. By axis, it is first reached at 2.22 eV across c and 2.36 eV along c.", "Up to 9 eV, the mean ε₂, smoothed, has peaks of 7.9 at 3.6 eV, 7.5 at 4.6 eV and 8.1 at 7.3 eV.", "The mean index rises by 0.3185 from 656 to 486 nm, for an Abbe number of 6.4, which doesn't count, since the crystal absorbs at or near those wavelengths.", "Sunlight (AM1.5G) offers 11.4 mA/cm² above the band gap of 2.15 eV, of which a film 500 nm thick on a mirror, with no reflection at its front, absorbs 10.1 by direct transitions. With only the radiative loss of a perfect absorber with that gap, a film's efficiency would be 17.3%.", "Without the coupling, by the same functional and shift, absorption would reach 1 per μm at 3.09 eV, which is 0.04 eV above its band gap of 3.05 eV; the index at 589 nm would be 2.78; the Abbe number would be 8.4; a film's efficiency would be 3.5%."]}, "run_times": {"this_property": ["r²SCAN single point, 2 runs (8 atoms): 6 s (75 k-points) and 10 s (6×6×6 k-mesh) on 4 vCPUs (AMD EPYC).", "HSE06 single point with band energies (8 atoms, 75 k-points, bands at 9 k-points): 22 s on 16 vCPUs (AMD EPYC).", "r²SCAN+SOC single point with band energies (8 atoms, 75 k-points, with a search for the band edges over many further k-points): 11 s on 16 vCPUs (AMD EPYC).", "r²SCAN+SOC single point with independent-particle optics (8 atoms, 5×5×5 k-mesh, 25×25×25 k-mesh for the optics, 66 empty bands): 11 min on 32 vCPUs (AMD EPYC).", "r²SCAN single point with independent-particle optics (8 atoms, 5×5×5 k-mesh, 25×25×25 k-mesh for the optics, 33 empty bands): 2.3 min on 16 vCPUs (AMD EPYC).", "r²SCAN single point with independent-particle optics (8 atoms, 5×5×5 k-mesh, 33 empty bands): 54 s on 4 vCPUs (AMD EPYC).", "Together these used 6.5 vCPU-hours."]}}